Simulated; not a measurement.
{"formula": "Sr3Fe2PtO9", "space_group": "P-3m1", "property": "band gap", "method": {"name": "HSE06, without phonons or spin–orbit coupling", "program": "dft", "known_error": "In our tests HSE06 left no gap in two magnets that are measured to have one of about 1 eV or more."}, "notes": ["The calculation keeps the crystal's symmetry, so it could miss a gap that needs orbitals or charges to order, or atoms to pair.", "Spin–orbit coupling, which is left out, can open a gap in a partly filled 4d or 5d shell.", "The remaining notes are on the crystal's structure and ground state.", "The magnetic orders were compared without spin–orbit coupling, which is strong on Pt, and can change which is lowest.", "r²SCAN+U can choose the wrong magnetic order, or give one to a crystal that really has none."], "caution": "Some of these results are doubtful; see the notes after them.", "structure": {"cell": {"a": 5.523, "c": 6.797}, "sites": [["Sr", "1a", 0, 0, 0], ["Sr", "2d", "1/3", "2/3", 0.3313], ["Fe", "2d", "1/3", "2/3", 0.8394], ["Pt", "1b", 0, 0, 0.5], ["O", "3e", 0.5, 0, 0], ["O", "6i", 0.1675, 0.8325, 0.6679]], "relaxed_in": "r²SCAN+U (U = 2.5 eV on Fe)", "starting_structure": "a calculated one from the Alexandria database"}, "values": {"band_gap_eV": 0.0, "sizes_of_the_largest_moments_within_atomic_spheres_μB": {"Fe": 3.69, "Pt": 0.37, "O": 0.15}}, "ground_state": {"method": "r²SCAN+U", "program": "dft", "energy_above_hull_meV_per_atom": 24, "band_gap_eV": 0.0, "band_gap_with_spin_orbit_eV": 0.0, "magnetic_order": "ferromagnetic", "kind_of_order_is_decided_in_this_method": false}, "notes_on_the_results": {"notes": ["Neither spin has a gap at the Fermi level in HSE06.", "HSE06's run for the gap ends with other moments than the ground state's: the net moment per formula unit goes from 9.81 to 9.38 μB.", "The remaining notes are on the crystal's structure and ground state.", "The magnetic order is undecided, since the lowest states are too close to rank with confidence.", "The ground state's Fermi level lies about 0.7 eV below a gap of about 0.6 eV, with 2 holes between them for every 15 atoms.", "The crystal comes out as a metal with its U, which suits insulators: a U favours moments, and an order of charges or orbitals that would open a gap can be missed."]}, "run_times": {"this_property": ["HSE06 single point with band energies, 2 runs (15 atoms, 100 k-points, bands at 10 k-points, spin-polarised): 5.3 to 6.3 min each on 16 vCPUs (AMD EPYC).", "PBEsol+U single point, 6 runs (15 atoms, 18 k-points, spin-polarised): 8 to 10 s each on 4 vCPUs (AMD EPYC), summing to 58 s.", "PBEsol+U search for the lowest filling of the orbitals (15 atoms, 18 k-points, spin-polarised, light settings): 12 s on 4 vCPUs (AMD EPYC).", "Together these used 3.2 vCPU-hours."]}}